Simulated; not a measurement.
{"material": "I4/mmm WSi₂(001) on P6₃/mmc Ru(0001)", "family": "joints between two conductors", "design": {"substrate": "Ru", "film": "WSi2", "fit": 1}, "method": "One abrupt interface between two stoichiometric slabs in vacuum, at 0 K, with the film strained to the substrate. Each crystal was relaxed beforehand in r²SCAN+rVV10 in VASP. The learned potential PET-MAD ranked its faces and endings, and with D3 chose the arrangement, and but for a ferromagnet set the film's thinning and inner displacements and each slab's far face, which DFT holds as they are. r²SCAN+rVV10 in our DFT code (PAW, 480 eV, dipole correction) relaxed up to 6 Å on each side of the interface, and the same atoms of each slab alone, for up to three pairs of endings. The values are those of the pair with the highest work of separation less what its two cuts cost in the potential.", "check_against_measurements": {"summary": "The works were compared with published values for 30 pairs. The 6 pairs of solid elements, whose values rest on estimated surface energies, were 0.27 J/m² off (root mean square), but the 24 of a metal on a carbide, nitride or boride, mostly measured as liquid drops and then raised by 28% (the median by which the solid metals' calculated surface energies exceed their liquids' measured surface tensions), were 1.3 J/m² too high on average, and their differences hardly beat predicting none (1.15 against 1.26 J/m²). The work functions of 41 faces, nearly all of elements, were 0.31 eV off, and 0.11 eV too low on average. Works between other compounds, and the distance, are unchecked. About a fifth of the library was added after this comparison: most of its magnets, ordered alloys and semimetals, every crystal of over 24 atoms, and those with Pr, Nd or a noble gas.", "properties": {"work of separation": {"bar": "missed, with an error in a change of 1.18 J/m², against a bar of 0.45 and 1.44 for predicting no change", "least_change_taken_as_resolved": "1.45 J/m²"}, "contact potential": {"bar": "missed, with an error in a change of 0.41 eV, against a bar of 0.30 and 0.82 for predicting no change", "least_change_taken_as_resolved": "0.45 eV"}}}, "warnings": ["Nothing tests whether the two crystals would react, or whether this interface could be grown. Other faces, endings or oxygen contents can give very different values."], "substrate": {"formula": "Ru", "space_group": "P6_3/mmc", "lattice_lengths_A": [2.699, 2.699, 4.267], "face": "(0001)", "cells_in_the_ending": 1, "outer_planes_before_relaxing": "Ru, Ru at 2.1 Å", "bare_work_function_eV": 5.14}, "film": {"formula": "WSi2", "space_group": "I4/mmm", "lattice_lengths_A": [3.204, 3.204, 7.795], "face": "(001)", "cells_in_the_ending": 1, "outer_planes_before_relaxing": "Si, W at 1.3 Å, Si at 2.6 Å", "bare_work_function_eV": 4.59}, "fit": "3 cells of WSi₂(001) on 5 of Ru(0001), with [110] along [1-100], in 31.5 Å² and 57 atoms; the film is strained by +3.2% and −0.7% in the plane and −0.2% along its normal", "values": {"work_of_separation_J_per_m2": 4.89, "shortest_distance_across_A": 2.29, "contact_potential_eV": -0.56}, "standard_errors": {}, "definitions": {"work_of_separation_J_per_m2": "The energy to part the interface into two relaxed slabs, with the film still strained.", "shortest_distance_across_A": "The shortest distance between an atom of the substrate and one of the film.", "contact_potential_eV": "The film's work function less the substrate's, on the bare faces that join."}, "search": ["the learned potential PET-MAD, with D3's dispersion, relaxed 32 placings, and has a work of separation of 4.89 J/m² for this one", "Ru ends, before relaxing and in one cell of its face, in Ru, Ru at 2.1 Å", "WSi₂ ends, before relaxing and in one cell of its face, in Si, W at 1.3 Å, Si at 2.6 Å"], "other_endings": [], "bonding": "shortest distance across 2.29 Å (Si–Ru, the film's atom first); contacts within 1.17 times their covalent radii and 0.7 Å of both atoms' shortest: Si–Ru 28.5 per nm² at 2.29–2.74 Å", "structure": {"cell_A": [[0.0, 4.675, 0.0], [-6.748, -2.338, 0.0], [0.0, 0.0, 35.84]], "symbols": "Ru Ru Ru Ru Ru Ru Ru Ru Ru Ru Ru Ru Ru Ru Ru Ru Ru Ru Ru Ru Ru Ru Ru Ru Ru Ru Ru Ru Ru Ru Si W Si Si W Si Si W Si Si W Si Si W Si Si W Si Si W Si Si W Si Si W Si", "substrate_atoms": 30, "positions_from_the_learned_potential_A": [[-5.4, 1.56, 6.65], [-4.05, 0.78, 8.71], [-5.4, 1.56, 10.86], [-4.05, 0.78, 12.97], [-5.38, 1.57, 15.12], [-4.0, 0.76, 17.33], [-2.7, 1.56, 6.65], [-1.35, 0.78, 8.71], [-2.7, 1.56, 10.86], [-1.35, 0.78, 12.97], [-2.7, 1.51, 15.08], [-1.4, 0.76, 17.35], [-4.05, -0.78, 6.65], [-2.7, 3.12, 8.71], [-4.05, -0.78, 10.86], [-2.7, 3.11, 12.98], [-4.06, -0.76, 15.1], [-2.7, 3.08, 17.08], [-6.75, -0.78, 6.65], [-5.4, -1.56, 8.71], [-0.0, 1.56, 10.86], [-5.41, -1.56, 12.99], [-0.02, 1.57, 15.12], [-5.4, -1.43, 17.21], [-1.35, 3.89, 6.65], [-6.75, 0.78, 8.71], [-1.35, 3.89, 10.86], [-6.74, 0.78, 12.99], [-1.34, 3.92, 15.1], [-0.0, 3.25, 17.21], [-2.69, -0.48, 29.19], [-2.69, 1.86, 27.94], [-2.69, -0.48, 26.68], [-2.69, 1.86, 25.39], [-2.69, -0.48, 24.11], [-2.69, 1.86, 22.81], [-2.69, -0.49, 21.53], [-2.69, 1.87, 20.21], [-2.69, -0.47, 19.06], [-0.44, 1.86, 29.19], [-0.44, 4.2, 27.94], [-0.44, 1.86, 26.68], [-0.44, 4.2, 25.39], [-0.44, 1.86, 24.11], [-0.44, 4.2, 22.82], [-0.45, 1.86, 21.52], [-0.45, 4.2, 20.27], [-0.33, 1.88, 19.05], [-4.94, 1.86, 29.19], [-4.94, -0.48, 27.94], [-4.94, 1.86, 26.68], [-4.94, -0.48, 25.39], [-4.94, 1.86, 24.11], [-4.94, -0.48, 22.82], [-4.93, 1.86, 21.52], [-4.92, -0.48, 20.28], [-5.04, 1.88, 19.05]], "relaxed_positions_A": [[-5.4, 1.56, 6.65], [-4.05, 0.78, 8.71], [-5.4, 1.56, 10.86], [-4.06, 0.77, 13.0], [-5.39, 1.56, 15.12], [-4.0, 0.73, 17.32], [-2.7, 1.56, 6.65], [-1.35, 0.78, 8.71], [-2.7, 1.56, 10.86], [-1.35, 0.77, 13.0], [-2.7, 1.52, 15.1], [-1.4, 0.74, 17.32], [-4.05, -0.78, 6.65], [-2.7, 3.12, 8.71], [-4.05, -0.78, 10.86], [-2.7, 3.11, 12.99], [-4.07, -0.77, 15.11], [-2.71, 3.1, 17.1], [-6.75, -0.78, 6.65], [-5.4, -1.56, 8.71], [-0.0, 1.56, 10.86], [-5.41, -1.57, 13.0], [-0.02, 1.56, 15.12], [-5.41, -1.46, 17.22], [-1.35, 3.89, 6.65], [-6.75, 0.78, 8.71], [-1.35, 3.89, 10.86], [-6.75, 0.77, 13.0], [-1.33, 3.9, 15.12], [0.0, 3.21, 17.22], [-2.69, -0.47, 29.24], [-2.69, 1.86, 28.0], [-2.69, -0.48, 26.74], [-2.69, 1.86, 25.45], [-2.7, -0.47, 24.16], [-2.69, 1.86, 22.86], [-2.7, -0.49, 21.58], [-2.7, 1.86, 20.26], [-2.69, -0.48, 19.11], [-0.44, 1.86, 29.24], [-0.44, 4.2, 28.0], [-0.44, 1.86, 26.74], [-0.44, 4.2, 25.45], [-0.45, 1.86, 24.16], [-0.44, 4.2, 22.87], [-0.45, 1.87, 21.57], [-0.45, 4.2, 20.3], [-0.38, 1.88, 19.08], [-4.94, 1.86, 29.24], [-4.94, -0.47, 28.0], [-4.94, 1.86, 26.74], [-4.94, -0.48, 25.45], [-4.94, 1.86, 24.16], [-4.95, -0.47, 22.87], [-4.94, 1.87, 21.57], [-4.94, -0.47, 20.3], [-5.01, 1.88, 19.08]], "largest_force_eV_per_A": 0.054}, "run_times": ["structure search with the learned potential PET-MAD and D3 (57 atoms): 112 s on 16 vCPUs (AMD EPYC).", "r²SCAN+rVV10 relaxation of a slab in our DFT code, 3 runs (27 to 57 atoms): 70 to 110 s each on 16 vCPUs (AMD EPYC, Intel Xeon).", "r²SCAN+rVV10 single point of a slab in our DFT code, 3 runs (27 to 57 atoms): 30 to 93 s each on 16 vCPUs (AMD EPYC)."]}